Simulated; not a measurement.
{"defect": "Cl in place of O", "place": "2.2 Å from the electrode's outer plane at interface 1", "stack": "amorphous SiO₂ between W(110) electrodes with 1.8 more O per nm²", "series": ["Cl in place of O, in a stack of amorphous SiO₂ between W(110) electrodes with 1.8 more O per nm², by its depth", "Impurities in place of O at interface 1, in a stack of amorphous SiO₂ between W(110) electrodes with 1.8 more O per nm², by the element", "Cl in place of O at the interface, for amorphous SiO₂ between electrodes, by the electrode"], "model": "The clean cell has 210 atoms and an area of 114 Å², with sides of 10.4 and 11.0 Å. It repeats the electrode and the oxide with no vacuum, so it's a shorted capacitor with two interfaces, whose outer planes of metal are 19.6 Å apart. The electrode is 5 atomic planes of bcc W(110). It has r²SCAN's lattice. The oxide has 2 O atoms beyond its formula for each interface. The learned potential PET-MAD melted the oxide and cooled it over 19 ps to its bulk's density, with springs that kept the electrode whole, the silica fully bonded and the layers from mixing. r²SCAN took the lowest of 2 such stacks, tried 28 local disturbances on it (none of the last round lowered it by over 0.06 eV), and relaxed its atoms and period. It is one model, and a real interface has many structures. A barrier comes from a straight line through the oxide's inner potentials, extended towards the metal, though in a glass they can bend. ", "method": "Plane-wave PAW DFT, with waves that fade out about a cutoff of 510 eV and end at 561, a shifted 2×2×1 k-mesh and 0.2 eV of Gaussian smearing, extrapolated to none. The meta-GGA r²SCAN relaxed all the atoms. The screened hybrid HSE06, the meta-GGA LAK and the GGA PBEsol are single points on its structures. Each functional's last run had a search for lower electronic states, and a free spin unless a note says otherwise. A hybrid gives the oxide the widest gap of these, and is the least suited to the metal. The learned potential PET-MAD relaxed 39 starts at this site. r²SCAN relaxed 3 of the resulting forms. Before r²SCAN's lowest form was chosen, another learned potential relaxed 64 distortions of the best so far, which gave no new form to try. The lattice is the clean stack's. Every formation energy includes r²SCAN's step to a 4×4×1 mesh, which is −0.03 eV. The oxide's band edges are its bulk's in the same functional, lined up by the potential at its inner atoms. A glass's lie in the tails of its bands. The cell is neutral, so any charge on the defect comes from the electrodes, whose Fermi level sets it. Every value is for this cell's 8.8 × 10¹³ defects per cm², with no correction to a lone defect. Inside the oxide that density favours smaller charges, lowers a positive defect's levels and raises a negative one's. No value has vibrations or temperature.", "known_errors": "Against 10 measured barriers for electrons, in stacks with stoichiometric interfaces, HSE06 was 1.34 eV off on average (42% of their size), mostly too low. That failed our check, as it did no better between like cases than predicting no change. Against 8 measured barriers for electrons, in stacks with oxidised interfaces, HSE06 was 0.80 eV off on average (25% of their size), mostly too low. That failed our check, as it did no better between like cases than predicting no change. A defect's shift of the barrier had the measured sign in 9 of 9 cases in HSE06, as a median over sites, though 7 of those medians were under 0.1 eV. No formation energy or size of a shift was checked. Where this model's barriers differ from a real gate's, a defect inside the oxide can take another charge there, and its energy differs by about its charge times that. In r²SCAN, doubling the cell's area (at one k-point) lowered the formation energies of charged defects inside the oxide by 0.07 to 0.21 eV in HfO₂ (four cases, averaging 3.5% of their mean size) and by 0.4 to 0.5 eV in SiO₂ (three, 23%). It moved two in amorphous Al₂O₃ by −0.1 and +0.7 eV, the second of which had rebuilt the small cell's glass, and two at an interface by up to 0.06 eV. A harder search, from other random starts, agreed within 0.02 eV in 22 of 23 sampled cases, and lowered one O vacancy in a glass by 1.4 eV (23%). Both used only PET-MAD. Further starts from another learned potential lowered 5 of 50 cases by over 0.1 eV, by a median of 0.4 eV (19%) and up to 4.8, and the method says whether this case had those. No search annealed, so a lower form can still be missed, above all in a glass.", "conventions": "A formation energy exchanges atoms with Cl₂ molecules and O₂ molecules. Edges and peaks count from the Fermi level, and the near atoms' places from the defect, with z rising through the oxide from interface 1 to 2. The barrier runs from the Fermi level to the oxide's conduction edge. The bands' shift fades towards a far electrode because the two are shorted. The barrier's shift follows that of the bands back to the nearer interface, and a positive one raises the electrode's effective work function. A peak is one in the density of Kohn–Sham states on the oxide's atoms near the defect, between −5 and +2.8 eV, and isn't a charge transition level. An orbital of both spins that lay wholly on those atoms would count as two states.", "the_site_in_the_clean_stack_in_r²SCAN": [{"atom": "O120", "bonds_angstrom": ["Si 1.64", "W 2.18", "W 2.18"], "bader_charge": -1.47}], "electron_barrier_of_the_clean_interface_eV": {"HSE06": 2.82, "LAK": 2.27, "r²SCAN": 2.51, "PBEsol": 2.14}, "agreement_of_the_functionals": {"formation_energy": "the same sign in all, with a spread of 0.35 eV, or 23% of its mean size", "shift_of_the_barrier": "the same sign in all, with a spread of 0.03 eV, or 20% of its mean size"}, "relaxed_structure": {"r²SCAN": {"bonds_angstrom": {"Cl211": {"W70": 2.45, "W69": 2.56}}, "new_bonds_between_host_atoms_angstrom": {"W71–O138": 2.26, "W74–Si142": 2.69, "W75–O138": 2.35, "W78–Si142": 3.02}, "broken_bonds_angstrom": {"W71–O155": 3.51}, "largest_move_of_a_host_atom_angstrom": {"within 5 Å": 1.57, "beyond": 1.2}, "near_atoms_angstrom": {"Cl211": [0.0, 0.0, 0.0], "W70": [-1.33, 0.51, -1.99], "W69": [1.3, -0.2, -2.19], "O191": [1.22, 2.74, 0.15], "O138": [-2.99, -0.01, -0.52], "O139": [0.7, -2.58, 1.44], "W74": [-0.98, -2.36, -2.01], "O93": [1.09, 1.81, 2.7], "Si142": [0.12, -3.46, 0.17], "Si157": [-3.3, 0.32, 1.09], "W66": [1.11, 2.51, -2.18], "O104": [2.93, -1.19, 1.55], "O166": [-2.69, 1.76, 1.44], "Si163": [1.75, -1.88, 2.41], "Si101": [0.76, 3.02, 1.7], "O208": [1.09, -0.75, 3.34], "O122": [-2.77, -0.68, 2.27]}}}, "electrons": {"HSE06": {"oxide_edges_nearest_the_defect_in_the_clean_stack_eV": {"valence": -4.65, "conduction": 2.82}, "those_edges_as_the_layer_of_defects_shifts_them_eV": {"valence": -4.54, "conduction": 2.93}, "peaks_that_it_adds_in_that_gap": "none found", "bader_electrons_gained_by_the_electrode": -0.15, "bader_charges": {"Cl211": -0.61, "W70": 0.35, "W69": 0.22}, "their_changes_from_the_clean_stack": {"W70": -0.12, "W69": 0.18}, "spin_on_the_near_atoms_muB": 0.0, "shift_of_the_oxide's_bands_eV_by_distance_from_that_interface": {"4 Å": 0.11, "8 Å": 0.1, "10 Å": 0.08, "13 Å": 0.03, "16 Å": 0.02}}, "LAK": {"oxide_edges_nearest_the_defect_in_the_clean_stack_eV": {"valence": -3.95, "conduction": 2.27}, "those_edges_as_the_layer_of_defects_shifts_them_eV": {"valence": -3.85, "conduction": 2.37}, "peaks_that_it_adds_in_that_gap": "none found", "bader_electrons_gained_by_the_electrode": -0.25, "bader_charges": {"Cl211": -0.65, "W70": 0.34, "W69": 0.23}, "their_changes_from_the_clean_stack": {"W70": -0.13, "W69": 0.19}, "spin_on_the_near_atoms_muB": 0.0, "shift_of_the_oxide's_bands_eV_by_distance_from_that_interface": {"4 Å": 0.1, "8 Å": 0.1, "10 Å": 0.08, "13 Å": 0.03, "16 Å": 0.02}}, "r²SCAN": {"oxide_edges_nearest_the_defect_in_the_clean_stack_eV": {"valence": -3.85, "conduction": 2.51}, "those_edges_as_the_layer_of_defects_shifts_them_eV": {"valence": -3.76, "conduction": 2.61}, "peaks_that_it_adds_in_that_gap": "none found", "bader_electrons_gained_by_the_electrode": -0.17, "bader_charges": {"Cl211": -0.61, "W70": 0.34, "W69": 0.21}, "their_changes_from_the_clean_stack": {"W70": -0.12, "W69": 0.18}, "spin_on_the_near_atoms_muB": 0.0, "shift_of_the_oxide's_bands_eV_by_distance_from_that_interface": {"4 Å": 0.09, "8 Å": 0.1, "10 Å": 0.08, "13 Å": 0.03, "16 Å": 0.02}}, "PBEsol": {"oxide_edges_nearest_the_defect_in_the_clean_stack_eV": {"valence": -3.49, "conduction": 2.14}, "those_edges_as_the_layer_of_defects_shifts_them_eV": {"valence": -3.41, "conduction": 2.22}, "peaks_that_it_adds_in_that_gap": "none found", "bader_electrons_gained_by_the_electrode": -0.11, "bader_charges": {"Cl211": -0.56, "W70": 0.34, "W69": 0.19}, "their_changes_from_the_clean_stack": {"W70": -0.11, "W69": 0.16}, "spin_on_the_near_atoms_muB": 0.0, "shift_of_the_oxide's_bands_eV_by_distance_from_that_interface": {"4 Å": 0.08, "8 Å": 0.09, "10 Å": 0.07, "13 Å": 0.03, "16 Å": 0.02}}}, "run_times": ["search of the defect's forms with the learned potential PET-MAD (210 atoms): 456 s on 16 vCPUs (AMD EPYC).", "relaxation with r²SCAN, 5 runs (210 atoms): 64 to 957 s each on 16 vCPUs (AMD EPYC, AMD EPYC 9755, Intel Xeon 6975P-C, Intel Xeon Platinum 8488C).", "single point with r²SCAN, 4 runs (210 atoms): 213 to 1,171 s each on 32 vCPUs (AMD EPYC, AMD EPYC 9755, Intel Xeon).", "relaxations with a learned potential, and not DFT (210 atoms): 10 s on one shared H100.", "single point with HSE06 (210 atoms): 126 s on one H200.", "single point with HSE06 (210 atoms): 5,012 s on 60 vCPUs (AMD EPYC).", "single point with LAK, 2 runs (210 atoms): 445 to 1,442 s each on 32 vCPUs (AMD EPYC, AMD EPYC 9755).", "single point with PBEsol, 2 runs (210 atoms): 182 to 337 s each on 32 vCPUs (AMD EPYC, Intel Xeon)."]}